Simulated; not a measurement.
{"material": "amorphous SiO₂/largely crystalline HfO₂ with an oxide layer of 75% Y and 25% W", "family": "dipole layers between amorphous silica and largely crystalline hafnia", "design": {"dopant": "Y", "codopant": "W", "share": 25}, "added_cations_1e14_per_cm2": {"W": 1.81, "Y": 5.44}, "method": "Learned potentials made this structure. NEP89 quenched the two films, and PET-MAD relaxed them, and then, with every mass set to 25 u, melted the middle of the stack at 5000 K, held it at 3200 K for 4.5 ps, cooled it to 1400 K in 9 ps and then to 100 K, and relaxed it. r²SCAN at 500 eV (PAW, Γ point, dipole correction) then relaxed it for up to 12 steps, towards 0.12 eV/Å. Atoms tagged 0 stayed where the potentials put them, and those tagged 2 moved as one body. The undoped stacks' and crystalline oxides' values were calculated beforehand in the DFT code, with the same PAW files. A threshold shift is the vacuum step of a blank, which is the same stack with a layer of HfO₂, less this stack's.", "check_against_measurements": "This method missed its check: for six elements, differences between mean shifts were 0.32 V off, where 0.25 was allowed and predicting no change gives 0.44. That supports a large change's direction, and not its size. The other quantities are unchecked. No measured shift was compared for W. Measured with Y alone, in other stacks: −0.14 V for 0.1 nm of its oxide, and −0.22 V for 0.7 nm (Zheng et al., IEEE Transactions on Electron Devices, 2022).", "limits": "There is no silicon channel, gate metal or fixed charge, and the layer was put at the interface by hand. The potentials have no explicit long-range electrostatics. PET-MAD's energies favour large dipoles more than r²SCAN's do, so it probably exaggerates differences between layers. The slab's free faces can set its gap. The melt's height is fixed by an assumed volume for each oxide, which the added thickness mostly repeats.", "note": "This is one small glass. Its step scatters from glass to glass by 0.6 to 1.2 V, depending on the layer, so only the mean of many is a prediction. A state's shares are as the DFT code divides it among the atoms, and another division would give other shares.", "zero_of_the_shifts": "The blank only adds HfO₂ to HfO₂, which should shift nothing, yet its vacuum step lies 0.26 ± 0.05 V from that of the stack with no layer, for an unknown cause. So the zero of these shifts is unsure by about that much, and those from the blank were mostly more negative than the measured ones.", "threshold_shift_of_all_cells_V": {"mean": -0.401, "standard_error": 0.072, "cells": 128, "mean_from_the_stack_with_no_layer": -0.137}, "r2SCAN": {"vacuum_step_hafnia_less_silica_eV": -0.451, "slab_gap_eV": 2.971, "highest_filled_state_shares": {"O": 0.92, "Si": 0.0, "Hf": 0.05, "W": 0.03, "Y": 0.0}, "lowest_empty_state_shares": {"O": 0.41, "Si": 0.02, "Hf": 0.0, "W": 0.55, "Y": 0.02}, "threshold_shift_V": -1.209, "largest_force_left_eV_per_angstrom": 0.093, "dopants": {"W": {"effective_coordination_number": 4.2, "oxygen_bond_angstrom": 1.815, "share_of_its_oxygens_on_Si": 0.33, "share_of_its_oxygens_on_Hf": 0.33}, "Y": {"effective_coordination_number": 5.67, "oxygen_bond_angstrom": 2.296, "share_of_its_oxygens_on_Si": 0.31, "share_of_its_oxygens_on_Hf": 0.65}}, "Si_O_Si_bridges": 42, "oxygens_on_one_Si": 12, "O_O_bonds": 0}, "structure_from_the_learned_potentials": {"cell_angstrom": [10.5, 10.5, 29.0], "elements": "O O O O O O Si O O O O Si O Si O O O O O O Si Si O O O Si O O Si Si O O Si O O O Si Si O O O Si O Si O Si O O O O O Si Si Si O O Si Si O Si O Si O Si O O O Si O O O Si O Hf Hf O O Hf O Hf Hf O O Hf O O Hf O O O O O Hf Hf Hf O O O O O O Hf O Hf O O O Hf O Hf O Hf Hf Hf O O Hf O O O O O O Hf O O O O O O O O Hf O O O Hf Hf O O Hf Hf O O O O W O W Y O Y O O O O Y O O O O O Y Y O O Y", "tags": "01110010100100101010101110010100001011001011010001100111001001001101110112221122112222222111111122212222122211122111112121111222112112212122211111111111111111111111111", "positions_angstrom": [[5.513, 0.102, 5.319], [9.54, 0.644, 9.5], [7.86, 1.579, 17.852], [6.62, 7.13, 9.843], [1.048, 9.253, 6.082], [4.401, 6.578, 8.207], [4.299, 3.87, 9.476], [0.268, 1.223, 5.277], [5.743, 1.233, 12.384], [9.171, 1.807, 7.264], [7.974, 6.078, 5.149], [5.106, 2.776, 12.308], [6.774, 4.021, 6.128], [9.333, 6.546, 7.891], [8.066, 0.461, 11.736], [2.059, 8.61, 8.396], [8.804, 8.908, 10.346], [5.366, 3.629, 8.209], [9.2, 6.538, 9.51], [2.837, 3.448, 8.769], [5.264, 7.609, 9.108], [8.251, 4.642, 5.928], [3.867, 5.181, 10.368], [7.998, 7.128, 11.943], [6.043, 4.01, 12.85], [6.03, 10.327, 8.333], [4.247, 4.987, 6.165], [6.247, 0.181, 9.889], [10.263, 1.562, 8.416], [2.568, 8.27, 9.861], [8.074, 7.434, 7.336], [4.642, 2.486, 5.91], [9.298, 1.867, 5.644], [9.106, 3.44, 5.206], [0.056, 0.029, 11.854], [2.879, 0.58, 5.818], [6.506, 0.128, 11.492], [8.668, 1.654, 16.427], [4.71, 0.629, 7.792], [7.489, 8.835, 5.222], [2.412, 0.092, 13.125], [4.408, 0.924, 6.202], [7.869, 5.486, 14.299], [1.683, 0.161, 11.692], [7.22, 0.104, 7.279], [6.311, 5.234, 13.916], [5.75, 8.758, 8.095], [9.016, 5.047, 7.317], [2.831, 7.26, 6.262], [2.052, 1.35, 10.622], [2.034, 9.233, 11.003], [1.318, 0.357, 6.198], [1.547, 7.996, 6.988], [1.797, 2.816, 9.913], [1.847, 6.823, 10.069], [1.796, 3.808, 11.216], [7.268, 7.373, 5.903], [4.265, 6.544, 6.585], [6.166, 9.111, 12.011], [5.257, 3.793, 6.597], [1.049, 0.831, 7.735], [6.801, 7.891, 12.889], [5.643, 7.14, 5.943], [7.098, 10.354, 5.667], [4.813, 2.895, 10.7], [4.163, 8.217, 10.125], [0.276, 7.023, 7.271], [9.284, 10.378, 10.866], [5.775, 6.689, 13.259], [0.345, 2.852, 9.2], [8.124, 0.929, 5.005], [8.138, 7.436, 10.338], [4.432, 4.828, 17.979], [0.45, 1.839, 23.564], [0.451, 7.094, 23.562], [5.703, 2.992, 23.986], [0.45, 10.267, 18.281], [7.425, 5.504, 19.796], [9.204, 8.244, 23.987], [9.201, 9.679, 22.458], [0.444, 1.133, 19.954], [2.233, 9.923, 20.316], [2.195, 8.242, 23.988], [7.45, 7.095, 23.567], [7.45, 0.59, 21.978], [3.95, 0.59, 21.975], [2.2, 4.428, 22.465], [5.701, 8.243, 23.995], [9.201, 5.801, 23.936], [5.889, 6.95, 19.743], [8.823, 6.986, 19.455], [2.007, 3.967, 16.325], [2.25, 8.989, 18.526], [0.871, 6.852, 16.487], [7.54, 0.79, 19.782], [3.629, 7.362, 18.598], [7.454, 3.316, 22.171], [3.95, 5.841, 21.98], [0.454, 5.833, 21.983], [9.18, 9.854, 20.294], [0.452, 3.307, 22.173], [3.95, 7.092, 23.567], [5.698, 0.552, 23.932], [2.199, 9.677, 22.457], [2.843, 6.616, 15.659], [0.45, 8.557, 22.164], [2.203, 5.8, 23.937], [5.702, 4.432, 22.461], [7.393, 9.459, 18.279], [3.887, 1.0, 19.875], [1.929, 8.79, 16.546], [5.7, 9.68, 22.463], [9.204, 4.43, 22.464], [4.52, 6.236, 16.597], [2.177, 1.059, 15.754], [9.212, 4.628, 20.347], [3.836, 0.988, 14.582], [5.734, 1.842, 19.404], [2.198, 2.989, 23.993], [5.647, 7.911, 16.796], [3.951, 3.315, 22.176], [5.673, 4.515, 20.375], [2.172, 5.08, 20.162], [4.093, 5.682, 19.802], [5.489, 5.035, 15.316], [9.199, 0.549, 23.931], [3.951, 8.563, 22.178], [0.45, 0.583, 21.979], [10.306, 1.85, 16.303], [9.128, 1.882, 20.177], [7.449, 5.842, 21.983], [3.077, 6.423, 12.715], [5.55, 8.646, 18.797], [9.201, 2.991, 23.99], [5.699, 5.801, 23.935], [5.743, 9.922, 20.366], [7.451, 1.846, 23.56], [0.277, 5.734, 19.711], [7.45, 8.564, 22.176], [2.199, 0.547, 23.929], [3.949, 1.842, 23.561], [9.348, 8.689, 18.652], [2.259, 1.968, 20.356], [0.723, 2.681, 18.52], [8.516, 0.199, 15.707], [3.337, 2.143, 17.932], [1.757, 2.45, 17.068], [7.292, 4.744, 17.95], [2.165, 5.638, 11.432], [0.257, 10.062, 15.772], [7.626, 8.444, 14.14], [9.63, 6.944, 13.6], [9.776, 8.174, 16.706], [0.664, 8.346, 14.285], [4.036, 10.012, 18.381], [0.046, 5.442, 17.735], [6.503, 9.715, 15.71], [0.536, 5.937, 12.134], [3.9, 2.59, 13.354], [4.527, 9.584, 14.538], [10.401, 5.791, 15.169], [7.913, 2.928, 15.784], [5.877, 2.896, 17.441], [8.759, 4.812, 16.299], [0.801, 7.612, 18.956], [5.369, 1.271, 15.854], [2.827, 8.251, 14.079]]}, "structure_after_r2SCAN": {"cell_angstrom": [10.5, 10.5, 29.0], "elements": "O O O O O O Si O O O O Si O Si O O O O O O Si Si O O O Si O O Si Si O O Si O O O Si Si O O O Si O Si O Si O O O O O Si Si Si O O Si Si O Si O Si O Si O O O Si O O O Si O Hf Hf O O Hf O Hf Hf O O Hf O O Hf O O O O O Hf Hf Hf O O O O O O Hf O Hf O O O Hf O Hf O Hf Hf Hf O O Hf O O O O O O Hf O O O O O O O O Hf O O O Hf Hf O O Hf Hf O O O O W O W Y O Y O O O O Y O O O O O Y Y O O Y", "tags": "01110010100100101010101110010100001011001011010001100111001001001101110112221122112222222111111122212222122211122111112121111222112112212122211111111111111111111111111", "positions_angstrom": [[5.513, 0.102, 5.319], [9.515, 0.643, 9.485], [7.964, 1.295, 17.618], [6.642, 7.124, 9.817], [1.048, 9.253, 6.082], [4.401, 6.578, 8.207], [4.31, 3.823, 9.476], [0.268, 1.223, 5.277], [5.666, 1.093, 12.371], [9.171, 1.807, 7.264], [7.974, 6.078, 5.149], [5.133, 2.691, 12.234], [6.774, 4.021, 6.128], [9.333, 6.546, 7.891], [8.056, 0.43, 11.739], [2.059, 8.61, 8.396], [8.825, 8.898, 10.346], [5.366, 3.629, 8.209], [9.227, 6.53, 9.497], [2.837, 3.448, 8.769], [5.27, 7.606, 9.112], [8.251, 4.642, 5.928], [3.941, 5.122, 10.381], [8.053, 7.042, 11.895], [6.192, 3.858, 12.673], [6.03, 10.327, 8.333], [4.247, 4.987, 6.165], [6.257, 0.146, 9.889], [10.263, 1.562, 8.416], [2.564, 8.206, 9.847], [8.074, 7.434, 7.336], [4.642, 2.486, 5.91], [9.298, 1.867, 5.644], [9.106, 3.44, 5.206], [0.076, 0.077, 11.821], [2.879, 0.58, 5.818], [6.512, 0.032, 11.488], [8.768, 1.423, 16.198], [4.71, 0.629, 7.792], [7.489, 8.835, 5.222], [2.532, 0.059, 12.977], [4.408, 0.924, 6.202], [7.984, 5.32, 14.164], [1.702, 0.11, 11.614], [7.22, 0.104, 7.279], [6.437, 5.055, 13.771], [5.75, 8.758, 8.095], [9.016, 5.047, 7.317], [2.831, 7.26, 6.262], [2.07, 1.281, 10.52], [1.948, 9.157, 10.946], [1.318, 0.357, 6.198], [1.547, 7.996, 6.988], [1.811, 2.775, 9.894], [1.918, 6.73, 10.008], [1.843, 3.727, 11.219], [7.268, 7.373, 5.903], [4.265, 6.544, 6.585], [6.22, 8.996, 11.96], [5.257, 3.793, 6.597], [1.049, 0.831, 7.735], [6.834, 7.755, 12.83], [5.643, 7.14, 5.943], [7.098, 10.354, 5.667], [4.819, 2.773, 10.633], [4.162, 8.212, 10.124], [0.276, 7.023, 7.271], [9.292, 10.38, 10.864], [5.849, 6.512, 13.16], [0.347, 2.848, 9.196], [8.124, 0.929, 5.005], [8.163, 7.424, 10.32], [4.588, 4.555, 17.754], [0.61, 1.508, 23.31], [0.611, 6.763, 23.309], [5.863, 2.662, 23.732], [0.608, 9.975, 18.021], [7.594, 5.229, 19.559], [9.365, 7.913, 23.733], [9.362, 9.348, 22.205], [0.567, 0.814, 19.72], [2.398, 9.572, 20.059], [2.356, 7.911, 23.735], [7.61, 6.765, 23.314], [7.61, 0.259, 21.724], [4.11, 0.259, 21.722], [2.361, 4.098, 22.212], [5.861, 7.913, 23.741], [9.361, 5.471, 23.682], [6.051, 6.663, 19.522], [9.02, 6.708, 19.244], [2.14, 3.759, 16.177], [2.407, 8.729, 18.244], [1.029, 6.517, 16.384], [7.667, 0.498, 19.541], [3.787, 7.086, 18.373], [7.614, 2.985, 21.917], [4.111, 5.51, 21.727], [0.614, 5.502, 21.729], [9.366, 9.549, 20.027], [0.612, 2.976, 21.92], [4.11, 6.761, 23.313], [5.858, 0.221, 23.679], [2.36, 9.346, 22.204], [2.95, 6.347, 15.506], [0.611, 8.226, 21.91], [2.364, 5.469, 23.683], [5.862, 4.102, 22.208], [7.536, 9.152, 18.026], [4.036, 0.702, 19.634], [2.061, 8.527, 16.251], [5.86, 9.35, 22.21], [9.365, 4.1, 22.211], [4.641, 5.978, 16.392], [2.297, 0.842, 15.578], [9.365, 4.323, 20.097], [3.963, 0.869, 14.393], [5.878, 1.56, 19.2], [2.359, 2.658, 23.74], [5.76, 7.65, 16.569], [4.111, 2.984, 21.923], [5.846, 4.222, 20.114], [2.331, 4.796, 19.907], [4.258, 5.391, 19.569], [5.607, 4.77, 15.139], [9.36, 0.218, 23.677], [4.112, 8.233, 21.924], [0.61, 0.252, 21.726], [10.395, 1.69, 16.105], [9.258, 1.574, 19.94], [7.61, 5.512, 21.729], [3.106, 6.351, 12.674], [5.682, 8.34, 18.568], [9.361, 2.661, 23.737], [5.859, 5.471, 23.682], [5.894, 9.618, 20.113], [7.611, 1.515, 23.306], [0.426, 5.429, 19.493], [7.61, 8.233, 21.923], [2.36, 0.216, 23.676], [4.11, 1.511, 23.308], [9.484, 8.397, 18.38], [2.394, 1.618, 20.14], [0.857, 2.406, 18.348], [8.641, -0.032, 15.484], [3.465, 1.897, 17.746], [1.888, 2.222, 16.894], [7.476, 4.51, 17.7], [2.187, 5.566, 11.408], [0.365, 9.874, 15.563], [7.657, 8.288, 14.085], [9.682, 6.925, 13.581], [9.927, 7.881, 16.431], [0.722, 8.395, 13.936], [4.194, 9.734, 18.103], [0.146, 5.084, 17.533], [6.57, 9.566, 15.614], [0.556, 5.883, 12.052], [3.953, 2.598, 13.307], [4.624, 9.45, 14.388], [10.567, 5.61, 14.965], [7.974, 2.67, 15.553], [6.027, 2.692, 17.242], [8.948, 4.5, 16.054], [0.99, 7.274, 18.6], [5.475, 1.123, 15.682], [2.88, 8.151, 14.057]]}, "run_times": ["melt and quench of 2 cells with the learned potential PET-MAD, 64 runs (167 atoms): 2,083 to 6,681 s each on 4 vCPUs (AMD EPYC, Intel Xeon).", "r²SCAN relaxation, 128 runs (167 atoms): 107 to 625 s each on 16 vCPUs (AMD EPYC, Intel Xeon).", "HSE06 single point, 4 runs (167 atoms): 434 to 575 s each on 16 vCPUs (AMD EPYC)."]}